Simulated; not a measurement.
{"formula": "La2Zr2O5Se2", "space_group": "I4/mmm", "property": "Seebeck coefficient against doping and temperature", "of": {"carriers": "electrons"}, "method": {"name": "Boltzmann equation at a constant relaxation time, on r²SCAN's bands with spin–orbit coupling", "program": "The DFT code and BoltzTraP2 26.3.1", "known_error": "In our only tests with gaps over 1 eV in r²SCAN, on three oxides and TiCoSb, whose gaps reach 2.2 eV, it fell short of all 14 measured coefficients, typically by a third. Our checks add no k-points between the lines that a note describes, so a value can occasionally be off by several times what they show, above all where many bands cross near an edge, as in a supercell."}, "notes": ["Each mass is that of one parabolic band with as many electrons and the same conductivity or Seebeck coefficient.", "While one sign of carrier conducts, the coefficient depends on how the relaxation time changes with energy, and not on its length. The second set of values has scattering in proportion to the density of states, which in doped crystals missed measurements by more, nearly always falling short, and sometimes had the wrong sign.", "The highest power factor is sought among the dopings of 10¹⁷ to 10²¹ per cm³ that give the coefficient the carriers' own sign, and leave the Fermi level within 0.5 eV of the gap.", "Doping only moves the Fermi level in the static crystal's bands, which is crude at 10²¹ per cm³. Phonon drag and polarons are left out, and whether the crystal can be so doped or so heated isn't calculated.", "The remaining notes are on the crystal's structure and ground state.", "The gap in r²SCAN is typically 20 to 30% too narrow, by our tests."], "caution": "Some of these results are doubtful; see the notes after them.", "values": {"net_doping_per_cm3": [1e+18, 1e+19, 1e+20, 1e+21], "seebeck_coefficient_microvolt_per_K": {"300 K": [-581, -383, -191, -38], "600 K": [-650, -451, -254, -72], "900 K": [-686, -488, -290, -99]}, "seebeck_coefficient_with_scattering_by_density_of_states_microvolt_per_K": {"300 K": [-543, -347, -168, -32], "600 K": [-630, -432, -238, -62], "900 K": [-669, -471, -274, -83]}, "seebeck_coefficient_by_axis_microvolt_per_K": {"a": {"300 K": [-581, -383, -191, -38], "600 K": [-650, -451, -254, -72], "900 K": [-686, -488, -290, -99]}, "c": {"300 K": [-527, -328, -130, -55], "600 K": [-619, -422, -232, -99], "900 K": [-705, -507, -317, -187]}}, "conductivity_over_relaxation_time_1e18_per_ohm_m_s": {"300 K": [0.035, 0.35, 3.5, 32], "600 K": [0.034, 0.34, 3.4, 31], "900 K": [0.033, 0.33, 3.2, 30]}, "conductivity_over_relaxation_time_by_axis_1e18_per_ohm_m_s": {"a": {"300 K": [0.052, 0.52, 5.2, 48], "600 K": [0.051, 0.51, 5.1, 47], "900 K": [0.049, 0.49, 4.9, 45]}, "c": {"300 K": [5.1e-05, 0.0005, 0.0041, 0.027], "600 K": [3.4e-05, 0.00034, 0.0031, 0.028], "900 K": [3.1e-05, 0.00031, 0.0031, 0.032]}}, "undoped_seebeck_coefficient_microvolt_per_K": {"900 K": -122}, "undoped_seebeck_coefficient_with_scattering_by_density_of_states_microvolt_per_K": {"900 K": 451}, "undoped_seebeck_coefficient_by_axis_microvolt_per_K": {"a": {"900 K": -126}, "c": {"900 K": 1356}}, "undoped_conductivity_over_relaxation_time_1e18_per_ohm_m_s": {"900 K": 1.8e-05}, "undoped_conductivity_over_relaxation_time_by_axis_1e18_per_ohm_m_s": {"a": {"900 K": 2.7e-05}, "c": {"900 K": 1.5e-07}}, "undoped_carriers_of_each_sign_per_cm3": {"900 K": 290000000000000.0}, "fermi_level_above_the_conduction_band_bottom_eV": {"300 K": [-0.11, -0.05, 0.02, 0.2], "600 K": [-0.27, -0.15, -0.02, 0.2], "900 K": [-0.45, -0.27, -0.08, 0.19]}, "conductivity_mass_in_electron_masses": {"300 K": [0.81, 0.81, 0.81, 0.88], "600 K": [0.83, 0.83, 0.83, 0.9], "900 K": [0.86, 0.86, 0.87, 0.94]}, "seebeck_mass_in_electron_masses": {"300 K": [2.0, 2.0, 1.9, 1.3], "600 K": [1.7, 1.7, 1.6, 1.2], "900 K": [1.5, 1.5, 1.5, 1.2]}, "highest_power_factor_over_relaxation_time_1e10_W_per_m_K2_s": {"300 K": 13, "600 K": 26, "900 K": 38}, "doping_at_that_power_factor_per_cm3": {"300 K": 2e+20, "600 K": 3e+20, "900 K": 4e+20}, "seebeck_coefficient_at_that_power_factor_microvolt_per_K": {"300 K": -158, "600 K": -167, "900 K": -173}, "gap_of_these_bands_eV": 2.1}, "structure": {"cell": {"a": 4.078, "c": 24.887}, "sites": [["La", "4e", 0, 0, 0.3352], ["Zr", "4e", 0, 0, 0.0783], ["O", "2a", 0, 0, 0], ["O", "8g", 0, 0.5, 0.0995], ["Se", "4e", 0, 0, 0.2041]], "relaxed_in": "r²SCAN", "starting_structure": "a calculated one from the Alexandria database"}, "ground_state": {"method": "r²SCAN", "program": "dft", "energy_above_hull_meV_per_atom": 15, "magnetic_order": "none"}, "notes_on_the_results": {"notes": ["The bands have a gap of 2.10 eV, against a gap of 2.25 eV without spin–orbit coupling. r²SCAN puts empty f bands too low and filled ones too high, so these results would be unreliable if the narrow f bands of La lay near a band edge, which this calculation doesn't tell.", "The sums count the calculated bands' states within 1.2 eV of the band edges, with BoltzTraP2's limit on the Fermi function's argument (fd._FD_XMAX) set to 60. For the second set, our script finds the mean squared velocity at each energy in bins of 0.005 meV, on up to eight randomly shifted k-meshes.", "BoltzTraP2 interpolated the bands from 128 k-points that symmetry leaves distinct, and misses further points near the edges by about 1 meV. The crystal's lattice planes lie up to 12.4 Å apart, so each k-point near a band edge was put on a line of 12 across the zone, at right angles to those planes. As a check, the sums were repeated with lines of half as many, and with a Fourier series that is smoother from one line to the next, each time with other random shifts. That changes the given tables of Seebeck coefficients and conductivities by 3% or less, with a coefficient's size taken as at least 86 μV/K and at most 500.", "The undoped values hang on the gap, and the coefficient above all on the assumption that electrons and holes have the same relaxation time. At 900 K the two sets disagree even in its sign, so the bands alone don't settle it. At 900 K they hold only for a perfect crystal, since a real one's defects can outnumber so few carriers. At 300 and 600 K so few carriers cross the gap that they aren't given.", "The values without an axis are for grains of all orientations side by side. It can conduct under 5% as well along c as it does at best, so the coefficient there is of little use."]}, "run_times": {"this_property": ["r²SCAN+SOC single point with band energies, 3 runs (11 atoms, 49 k-points): from 12 s (bands at 13 k-points) to 18 s (bands at 43 k-points) on 16 vCPUs (Intel Xeon), summing to 47 s.", "r²SCAN+SOC single point with band energies (11 atoms, 49 k-points, bands at 72 k-points): 94 s on 4 vCPUs (Intel Xeon).", "BoltzTraP2, band interpolation and Boltzmann transport, 3 runs (11 atoms, 9 bands): from 18 s (80 irreducible k-points) to 24 s (128 irreducible k-points) on 4 vCPUs (AMD EPYC), summing to 61 s.", "Together these used 23 vCPU-minutes."]}}